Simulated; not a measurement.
{"formula": "La2MnCu3Ge4", "space_group": "P-4m2", "property": "magnetic ground state among collinear orders", "method": {"name": "r²SCAN", "program": "dft", "known_error": "On metals of V to Ni other than oxides and halides in our tests, it told rightly whether a magnet has a net moment or is an antiferromagnet in 82 of 96, made strong magnets' net moments 14% too large on average, and gave moments to 13 of 22 that have no magnetic order. Its competing phases and elements may have used any of our builds. Put on one zero, their energies agreed within 0.13 meV per atom in nine of ten, but about one magnetic run in fifty ended in another state."}, "notes": ["The moments are spins alone, and a site's is that within a sphere whose radius is about 0.4 of its atom's shortest bond.", "A label such as Ge3 counts that element's sites, in the structure's order.", "The polarisation is averaged over about 0.1 eV.", "Moments that are too large can reverse the polarisation's sign, as they do in iron.", "In our tests r²SCAN made most magnetic metals' net moments too large, a few by over half. A weak moment can be several times too large, and even a large one may not be real."], "caution": "Some of these results are doubtful; see the notes after them.", "values": {"magnetic_order": "ferromagnetic", "kind_of_order_is_decided_in_this_method": true, "net_moment_μB_per_formula_unit": 4.05, "magnetisation_T": 0.25, "site_moments_μB": {"La": 0.04, "Mn": 3.82, "Ge3": -0.07}, "spin_polarisation_at_fermi_level_percent": 42, "list_of_orders": [{"order": "parallel spins", "energy_meV_per_magnetic_atom": 0}, {"order": "spins opposed in none of the Mn–Mn pairs at 4.27 Å and all at 10.20 Å", "energy_meV_per_magnetic_atom": 9.1}, {"order": "spins opposed in 1/4 of the Mn–Mn pairs at 4.27 Å and none at 10.20 Å", "energy_meV_per_magnetic_atom": 52}, {"order": "spins opposed in half of the Mn–Mn pairs at 4.27 Å and all at 10.20 Å", "energy_meV_per_magnetic_atom": 84}, {"order": "spins opposed in all of the Mn–Mn pairs at 4.27 Å and none at 10.20 Å", "energy_meV_per_magnetic_atom": 144}]}, "structure": {"cell": {"a": 4.268, "c": 10.198}, "sites": [["La", "2g", 0, 0.5, 0.2565], ["Mn", "1a", 0, 0, 0], ["Cu", "1b", 0.5, 0.5, 0], ["Cu", "2g", 0, 0.5, 0.6237], ["Ge", "1c", 0.5, 0.5, 0.5], ["Ge", "1d", 0, 0, 0.5], ["Ge", "2g", 0, 0.5, 0.8644]], "relaxed_in": "r²SCAN", "starting_structure": "a calculated one from the Alexandria database"}, "ground_state": {"method": "r²SCAN", "program": "dft", "energy_above_hull_meV_per_atom": 30}, "notes_on_the_results": {"notes": ["By their coarse meshes of k-points, the list's energies can be several meV off.", "This is the lowest state found from seven collinear starts. The list's distances and energies, per Mn, are from rougher runs with fewer k-points, on the structure relaxed from parallel spins. With the full k-points, and relaxed only where that promised a gain, the best other state lies 10.3 meV per Mn higher. The list leaves out further states, from +90 up."]}}